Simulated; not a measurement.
{"series": "SiClOH*, on the clean faces of conductors", "what_changes": "the face", "about": "These values are gathered from the members' own records, and the series may have further members that aren't given here. A pair of members is compared in the methods that have both. The methods disagree on it if two put it in opposite orders, each by more than any stated margin, and it's otherwise too close to tell if one is within that margin. Signs are counted likewise. A percentage is null where the mean size is within the margin. Agreement between methods doesn't show that they're right.", "quantities": [{"quantity": "the energy of H2O(g) + SiH4(g) + HCl(g) → SiClOH* + 3 H2(g), in eV", "methods_and_checks": ["Plane-wave PAW DFT. rev-vdW-DF2 made the structures and vibrations, from starts that learned potentials proposed, and r²SCAN+rVV10, optB88-vdW and RPBE are single points on those structures. optB88-vdW is close kin to rev-vdW-DF2, so their agreement shows little, and RPBE has no dispersion, so it binds large fragments too weakly. A star marks what is adsorbed. Each fragment is alone in its cell on a clean face, where a film that grows is crowded and rough. Energies are electronic, with no zero-point energy unless they say so. Against 9 binding energies of H, O and small molecules on Ru, Rh and Ir, derived from measurements, the mean absolute error was 0.33 eV (29% of the mean size) in rev-vdW-DF2, 0.49 (43%) in r²SCAN+rVV10, 0.33 (29%) in optB88-vdW and 0.29 (25%) in RPBE. In rev-vdW-DF2, all of them were too strong. RPBE's error is mostly that of NH₃ and two alkanes, which it binds too weakly or not at all. In rev-vdW-DF2, 7 differences between them of over 0.2 eV (0.61 on average) were 25% off, and 100% had the right sign. So rev-vdW-DF2 missed our pass mark (0.2 eV and 25%, with differences under 50% off and 85% right in sign). Trends between faces are barely tested. No measured case had a halogen, a precursor or a large ligand, or was on Mo or a compound."], "members": [{"member": "CsCl-type RuSi(110)", "rev-vdW-DF2": -2.75, "r²SCAN+rVV10": -2.83, "optB88-vdW": -2.74, "RPBE": -1.91}, {"member": "Mo₃Si(110)", "rev-vdW-DF2": -2.51, "r²SCAN+rVV10": -2.59, "optB88-vdW": -2.52, "RPBE": -1.66}, {"member": "Mo₅Si₃(110)", "rev-vdW-DF2": -2.67, "r²SCAN+rVV10": -2.74, "optB88-vdW": -2.72, "RPBE": -1.84}, {"member": "hexagonal MoSi₂(10-11)", "rev-vdW-DF2": -2.69, "r²SCAN+rVV10": -2.82, "optB88-vdW": -2.6, "RPBE": -1.69}, {"member": "tetragonal MoSi₂(110)", "rev-vdW-DF2": -2.59, "r²SCAN+rVV10": -2.61, "optB88-vdW": -2.62, "RPBE": -1.81}, {"member": "tetragonal MoSi₂(112)", "rev-vdW-DF2": -2.27, "r²SCAN+rVV10": -2.38, "optB88-vdW": -2.31, "RPBE": -1.45}, {"member": "tetragonal WSi₂(112)", "rev-vdW-DF2": -2.34, "r²SCAN+rVV10": -2.5, "optB88-vdW": -2.37, "RPBE": -1.52}], "agreement": {"margin": 0.05, "all methods but RPBE": {"on_each_member's_sign": {"agree": 7, "disagree": 0}, "on_each_pair's_order": {"agree": 16, "disagree": 1, "too_close_to_tell": 4}}, "all methods": {"on_each_member's_sign": {"agree": 7, "disagree": 0}, "on_each_pair's_order": {"agree": 14, "disagree": 2, "too_close_to_tell": 5}}, "r²SCAN+rVV10 against rev-vdW-DF2": {"on_each_member's_sign": {"agree": 7, "disagree": 0}, "on_each_pair's_order": {"agree": 18, "disagree": 0, "too_close_to_tell": 3}, "mean_difference": -0.0929, "mean_absolute_difference_as_percent_of_the_mean_size": 3.6, "mean_absolute_difference_in_changes_between_members_as_percent_of_their_mean_size": 24.8}, "optB88-vdW against rev-vdW-DF2": {"on_each_member's_sign": {"agree": 7, "disagree": 0}, "on_each_pair's_order": {"agree": 18, "disagree": 0, "too_close_to_tell": 3}, "mean_difference": -0.00857, "mean_absolute_difference_as_percent_of_the_mean_size": 1.5, "mean_absolute_difference_in_changes_between_members_as_percent_of_their_mean_size": 23.5}, "RPBE against rev-vdW-DF2": {"on_each_member's_sign": {"agree": 7, "disagree": 0}, "on_each_pair's_order": {"agree": 17, "disagree": 1, "too_close_to_tell": 3}, "mean_difference": 0.849, "mean_absolute_difference_as_percent_of_the_mean_size": 33.3, "mean_absolute_difference_in_changes_between_members_as_percent_of_their_mean_size": 32.2}}}]}